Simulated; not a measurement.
{"formula": "Ca3AuGa3Ge2", "space_group": "P-62m", "property": "Bader charges", "method": {"name": "r²SCAN, with Bader's analysis of the density", "program": "our DFT code", "known_error": "In our tests on over 100 crystals, our DFT code's and VASP's mean charges of an element differed by 0.01 e in the median, and by about 0.3 e at most, in perchlorates, where our DFT code's match a calculation with all the electrons."}, "notes": ["A Bader charge is not an oxidation state: in a salt it's usually smaller, and in an alloy it also counts how the atoms share the space.", "Our own script averages the atoms' charges, and gives any maximum of the density on a bond between two like atoms of a non-metal or metalloid to those atoms.", "Electrons between the atoms, as in an electride, count as an atom's unless the density has a maximum there.", "The values leave out spin–orbit coupling."], "structure": {"cell": {"a": 7.02, "c": 4.371}, "sites": [["Ca", "3f", 0.4241, 0, 0], ["Au", "1a", 0, 0, 0], ["Ga", "3g", 0.7584, 0, 0.5], ["Ge", "2d", "1/3", "2/3", 0.5]], "relaxed_in": "r²SCAN", "starting_structure": "a calculated one from the Alexandria database"}, "values": {"mean_charges_e": {"Ca": 1.36, "Au": -1.35, "Ga": 0.0, "Ge": -1.36}, "mean_basin_volumes_Å3": {"Ca": 13.7, "Au": 27.7, "Ga": 19.8, "Ge": 29.2}}, "ground_state": {"method": "r²SCAN", "program": "our DFT code", "energy_above_hull_meV_per_atom": 12, "magnetic_order": "none"}, "run_times": {"this_property": ["Our DFT code, r²SCAN single point with Bader charges (9 atoms, 539 k-points): 24 s on 4 vCPUs (AMD EPYC)."]}}